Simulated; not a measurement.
{"formula": "NaInPaBr6", "space_group": "P-31c", "property": "effective masses", "method": {"name": "r²SCAN+rVV10 without spin–orbit coupling or phonons, as the bare bands' conductivity masses, averaged over each edge's carriers at 300 K", "program": "The DFT code and BoltzTraP2 26.3.1"}, "notes": ["A carrier's mass is the harmonic mean over directions.", "The distance to the next band is the least at one k-point, among the states within 0.1 eV of the edge.", "A density-of-states mass is that of one band with both spins which would hold as many carriers.", "The moments are held in their order, which a real crystal may have lost at 300 K. Another order, even of nearly the same energy, can halve or double a heavy mass.", "Values are capped at 50 mₑ. A heavier mass is only rough, and the interpolation's noise can make it far too light.", "In reality an actinide's 5f bands are much changed by spin–orbit coupling and by correlation, which are left out, so the figures for any edge that is made of them are only a rough guide.", "Coordinates of k are in the reciprocal axes of the conventional cell.", "The remaining notes are on the crystal's structure and ground state.", "Few compounds of Pa have been made, so a missing competing phase is likelier than usual.", "A partly filled 5f shell has several states in r²SCAN, and a calculation can end in one that is up to 0.1 eV per atom above the lowest, with another gap and another ranking of the magnetic orders.", "r²SCAN puts the filled 5f levels of protactinium too high and the empty ones too low, so the real gap may be much wider than r²SCAN's, as it was by 1.5 to 2 eV in our tests of three dioxides.", "With spin–orbit coupling a gap in r²SCAN+rVV10 is usually too narrow, so it needn't be nearer the real one than the gap without.", "r²SCAN+rVV10 can choose the wrong magnetic order, or give one to a crystal that really has none."], "caution": "Some of these results are doubtful; see the notes after them.", "values": {"electron_mass_mₑ": 21, "electron_masses_by_direction_mₑ": {"in the ab plane": 18, "along c": 30}, "electron_density_of_states_mass_mₑ": 14, "effective_density_of_conduction_states_at_300_K_per_cm3": 1.3e+21, "conduction_bottom_at": "near k = (0.33, 0.33, 0.33)", "distance_to_the_next_conduction_band_of_its_spin_eV": 0.0, "distance_to_the_conduction_bottom_of_the_other_spin_eV": 0.42, "hole_mass_mₑ": "over 50", "hole_masses_by_direction_mₑ": {"in the ab plane": "over 50", "along c": "over 50"}, "hole_density_of_states_mass_mₑ": 18, "effective_density_of_valence_states_at_300_K_per_cm3": 1.9e+21, "valence_top_at": "Γ", "distance_to_the_next_valence_band_of_its_spin_eV": 0.0, "distance_to_the_valence_top_of_the_other_spin_eV": 0.87}, "structure": {"cell": {"a": 7.417, "c": 13.499}, "sites": [["Na", "2c", "1/3", "2/3", 0.25], ["In", "2b", 0, 0, 0], ["Pa", "2d", "2/3", "1/3", 0.25], ["Br", "12i", 0.0128, 0.3711, 0.6295]], "relaxed_in": "r²SCAN+rVV10", "starting_structure": "a calculated one from the Alexandria database"}, "ground_state": {"method": "r²SCAN+rVV10", "program": "dft", "energy_above_hull_meV_per_atom": 22, "magnetic_order": "ferromagnetic", "kind_of_order_is_decided_in_this_method": false}, "notes_on_the_results": {"notes": ["Two bands of one spin meet at the conduction bottom, to within 5 meV.", "Holes, whose edge lies at Γ: 1400 mₑ in the ab plane and 920 along c, with a harmonic mean of 1200. Their density-of-states mass, that of one band with both spins which would hold as many carriers as all their valleys do, is 18.1 mₑ. At the edge's own wavevector, the next band of its spin lies 0.01 eV lower. Among the states within 0.1 eV of the edge, that vertical distance falls to zero. The other spin's edge lies about 0.87 eV lower.", "The gap of these bands, 1.22 eV, is well under HSE06's, 3.13, so their edges may be other states than the real ones, or have other shapes.", "The interpolation failed our checks on a uniform k-mesh of 108 points, so these masses are from one of 320, with any finer points near the band edges.", "The remaining notes are on the crystal's structure and ground state.", "The ground state's moments on protactinium are the spins alone, without the orbital moments that spin–orbit coupling brings. The real moments on protactinium, and their order, may be quite different, or they may vanish.", "The magnetic order is undecided, since the lowest states are too close to rank with confidence. The spins lie 7.4 Å or more apart and hardly couple, so they would be paramagnetic at all but the lowest temperatures."], "on_the_method": {"known_error": "We have no test on magnets or on bands as narrow as its electrons' and holes', whose masses depend strongly on the functional, and whose real carriers often hop as small polarons."}}, "run_times": {"this_property": ["r²SCAN+rVV10 single point with band energies, 10 runs (18 atoms, 75 k-points, spin-polarised): from 10 s (bands at 17 k-points) to 2.2 min (bands at 320 k-points) on 16 vCPUs, summing to 10 min.", "BoltzTraP2, band interpolation and Boltzmann transport, 2 runs (18 atoms, 20 bands): 5 s (32 irreducible k-points) and 6 s (152 irreducible k-points) on 4 vCPUs (AMD EPYC).", "Together these used 2.7 vCPU-hours."]}}